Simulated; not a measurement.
{"case": "Mn in place of Al or Ga at the interface of Al₀.₂₅Ga₀.₇₅As on GaAs(001)", "method": "The results below are calculated by density functional theory, and not measured. Each follows the name of its functional. The learned potential PET-MAD relaxed 90 starting structures. From its lowest and displacements of the best, r²SCAN in our DFT code (PAW, 500 eV, Gaussian smearing of 0.1 eV) relaxed 20 to 0.02 eV/Å on a shifted 3×3 k-mesh, and gave the listed sites' values on 7×7. The cell keeps the clean superlattice's size. HSE06, also in our DFT code, ran on the whole cell at r²SCAN's structures. Its value is its difference from r²SCAN on 2×2, added to r²SCAN's. Taking that on 2×2 with another shift instead moves the energies and shifts that are given by up to 0.01 eV. Band edges are the bulk crystal's in the same functional, placed in the cell by the potential at its atoms. A site has spin only where a moment is given, but HSE06 also allows it on the others that have no wide gap. Nothing has spin–orbit coupling.", "check_against_measurements": "Eight partition energies, of B, P and As between Si or Ge and SiGe and of Be and Zn at junctions on GaAs and InP, were compared with values worked out from measured concentrations, after scaling to the measured alloy where that differed. r²SCAN had the preferred side right in all eight and missed them by 0.05 eV (root mean square), and HSE06 by 0.07 eV, against 0.12 eV for guessing no preference. Arsenic was tested only against Ge, and the values on Si are means over two ordered alloys, of which that with 25% Ge gave P no preference. No measurement tested the segregation energies to the interface itself, the shifts, the offsets, any interstitial, any other dopant or host, or any other sort of junction.", "numerical_checks": "In 13 cases at such junctions, r²SCAN single points in VASP came within 0.02 eV of our DFT code's for one segregation energy each and any shift, and a finer k-mesh moved those by up to 0.02 eV. A longer search found no lower site for that energy. In eight more, with Li, Na, Cu, Br, Tl, Pb, Sc and Cd, r²SCAN in VASP came within 0.03 eV.", "limits": "This is one ordered interface at 0 K, with one dopant atom in each cell. It has no steps, dislocations, vacancies, clusters or second phases, which can dominate a real sample, and nothing tests whether so much of the dopant would dissolve.", "interface": "Calculated figures here are r²SCAN's, unless another method is named. The cell is a coherent (001) superlattice of 28 Å of GaAs and 28 Å of Al₀.₂₅Ga₀.₇₅As, in the zinc-blende structure, at r²SCAN's lattice constant of GaAs (a = 5.667 Å). The Al₀.₂₅Ga₀.₇₅As has under 0.1% of strain. The Al₀.₂₅Ga₀.₇₅As is an ordered stand-in for the random alloy, in which every As has one Al and three Ga neighbours. Its cation planes are alternately half Al and pure Ga, and the boundary is taken at the plane of Ga before the first with Al. The atoms and the period were relaxed in r²SCAN from the ideal lattice's sites. No intermixed or stepped interface was tried, and there are no dislocations.", "definitions": "The segregation energy is that of the cell with Mn on the lowest site found at the interface, less that with it on the lowest found in one side's interior, both in place of Al or Ga. It is negative where the dopant prefers the interface, which reaches from about 3.5 Å under the boundary to 3.5 Å over it. The boundary is the height at which GaAs, below, meets Al₀.₂₅Ga₀.₇₅As. The energies in sites count from that lowest site at the interface. Every cell is neutral and has one dopant, so in an interior too the dopants form a sheet. Its carriers can pass to the other side, 1 to 2 nm away, so that reference isn't a bulk crystal's at a set Fermi level. The shift is the rise that the dopant gives to the bands of Al₀.₂₅Ga₀.₇₅As against those of GaAs, from the electrostatic potential at each side's deep atoms, followed along its slope to the boundary. Only one of the cell's two interfaces is doped. An offset is the edge of Al₀.₂₅Ga₀.₇₅As less that of GaAs. Sites that replace different atoms are compared at the chemical potentials that the crystals GaAs and AlGa₃As₄ set. It wasn't tried in place of As or as an interstitial, where it may lie lower.", "warnings": ["There is no value at a lower density, so how far the results are from a lone dopant's is untested."], "dopant_density_in_1e14_per_cm2": 1.56, "segregation_energy_eV": {"from the interior of GaAs": {"r2SCAN": 0.02, "HSE06": 0.02}, "from the interior of Al₀.₂₅Ga₀.₇₅As": {"r2SCAN": -0.02, "HSE06": -0.02}}, "band_offset_shift_eV": {"r2SCAN": null, "HSE06": null}, "lowest_site_at_the_interface": {"relaxed_in": "r2SCAN", "place": "the first atomic layer of GaAs", "sort": "in place of Ga", "height_over_the_boundary_A": 0.0, "neighbours": "4 As at 2.48 Å", "replaces_atom": 77, "moment_muB": {"r2SCAN": 4.0}}, "partition_energy_eV": {"inside Al₀.₂₅Ga₀.₇₅As less inside GaAs": {"r2SCAN": 0.03, "HSE06": 0.04}}, "band_offsets_eV": {"r2SCAN": {"clean": {"valence": -0.13, "conduction": 0.21}}, "HSE06": {"clean": {"valence": -0.13, "conduction": 0.19}}}, "sites": [{"relaxed_in": "r2SCAN", "place": "the interior of GaAs", "sort": "in place of Ga", "height_over_the_boundary_A": -14.2, "neighbours": "4 As at 2.48 Å", "replaces_atom": 37, "moment_muB": {"r2SCAN": 4.0}, "counts_as_the_interface": false, "energy_eV": {"r2SCAN": -0.02, "HSE06": -0.02}}, {"relaxed_in": "r2SCAN", "place": "the seventh atomic layer of GaAs", "sort": "in place of Ga", "height_over_the_boundary_A": -8.5, "neighbours": "4 As at 2.47 to 2.48 Å", "replaces_atom": 53, "moment_muB": {"r2SCAN": 4.0}, "counts_as_the_interface": false, "energy_eV": {"r2SCAN": -0.01}}, {"relaxed_in": "r2SCAN", "place": "the third atomic layer of GaAs", "sort": "in place of Ga", "height_over_the_boundary_A": -2.8, "neighbours": "4 As at 2.47 to 2.48 Å", "replaces_atom": 69, "moment_muB": {"r2SCAN": 4.0}, "counts_as_the_interface": true, "energy_eV": {"r2SCAN": 0.0, "HSE06": 0.0}, "band_offset_shift_eV": {"r2SCAN": null, "HSE06": null}}, {"relaxed_in": "r2SCAN", "place": "the first atomic layer of GaAs", "sort": "in place of Ga", "height_over_the_boundary_A": 0.0, "neighbours": "4 As at 2.48 Å", "replaces_atom": 77, "moment_muB": {"r2SCAN": 4.0}, "counts_as_the_interface": true, "energy_eV": {"r2SCAN": 0.0, "HSE06": 0.0}, "band_offset_shift_eV": {"r2SCAN": null, "HSE06": null}}, {"relaxed_in": "r2SCAN", "place": "the second atomic layer of Al₀.₂₅Ga₀.₇₅As", "sort": "in place of Al", "height_over_the_boundary_A": 2.8, "neighbours": "4 As at 2.47 to 2.48 Å", "replaces_atom": 85, "moment_muB": {"r2SCAN": 4.0}, "counts_as_the_interface": true, "energy_eV": {"r2SCAN": 0.0}, "band_offset_shift_eV": {"r2SCAN": null}}, {"relaxed_in": "r2SCAN", "place": "the second atomic layer of Al₀.₂₅Ga₀.₇₅As", "sort": "in place of Ga", "height_over_the_boundary_A": 2.8, "neighbours": "4 As at 2.48 Å", "replaces_atom": 87, "moment_muB": {"r2SCAN": 4.0}, "counts_as_the_interface": true, "energy_eV": {"r2SCAN": 0.01}, "band_offset_shift_eV": {"r2SCAN": null}}, {"relaxed_in": "r2SCAN", "place": "the interior of Al₀.₂₅Ga₀.₇₅As", "sort": "in place of Ga", "height_over_the_boundary_A": 11.3, "neighbours": "4 As at 2.48 Å", "replaces_atom": 109, "moment_muB": {"r2SCAN": 4.0}, "counts_as_the_interface": false, "energy_eV": {"r2SCAN": 0.02, "HSE06": 0.02}}, {"relaxed_in": "r2SCAN", "place": "the interior of Al₀.₂₅Ga₀.₇₅As", "sort": "in place of Al", "height_over_the_boundary_A": 14.2, "neighbours": "4 As at 2.48 Å", "replaces_atom": 117, "moment_muB": {"r2SCAN": 4.0}, "counts_as_the_interface": false, "energy_eV": {"r2SCAN": 0.02}}], "change_in_an_electrons_potential_energy": {"about": "In r²SCAN, with the dopant on that lowest site: the median over the other atoms in slices of 4 Å, against the deep atoms of GaAs.", "height_over_the_boundary_A": [-26, -22, -18, -14, -10, -6, -2, 2, 6, 10, 14, 18, 22, 26, 28], "eV": [0.0, -0.01, -0.01, 0.0, 0.01, 0.06, 0.12, 0.15, 0.1, 0.06, 0.04, 0.03, 0.02, 0.01, 0.0]}, "why_null": ["For r²SCAN's shift, HSE06's shift and a shift in sites: the doped cell has a partly filled band or bent bands, so that the shift depends on where it's read."], "structures": {"about": "Cartesian positions in Å, both relaxed in r²SCAN. The doped one has the lowest site at the interface, and began from PET-MAD's relaxed structure. Atoms count from 1.", "cell": [[8.0147, 0.0, 0.0], [0.0, 8.0147, 0.0], [0.0, 0.0, 56.6979]], "boundary_z": 27.62, "clean": ["As 4.007 2.005 0.701", "As -0.001 6.013 0.701", "As 4.007 6.010 0.701", "As -0.001 2.002 0.701", "Ga -0.001 0.000 2.118", "Ga 4.007 4.007 2.118", "Ga 4.007 0.000 2.116", "Ga 0.000 4.007 2.116", "As 2.004 0.000 3.534", "As 6.011 4.007 3.534", "As 6.010 0.000 3.534", "As 2.003 4.007 3.534", "Ga 2.004 2.003 4.951", "Ga 6.011 6.011 4.951", "Ga 2.004 6.011 4.951", "Ga 6.011 2.004 4.951", "As 4.008 2.003 6.367", "As 0.000 6.011 6.368", "As 4.007 6.010 6.368", "As 0.000 2.003 6.367", "Ga 0.000 0.000 7.784", "Ga 4.007 4.007 7.784", "Ga 4.007 0.000 7.784", "Ga 0.000 4.007 7.784", "As 2.004 0.000 9.201", "As 6.011 4.007 9.201", "As 6.011 0.000 9.201", "As 2.004 4.007 9.201", "Ga 2.004 2.003 10.618", "Ga 6.011 6.011 10.618", "Ga 2.003 6.011 10.618", "Ga 6.011 2.004 10.618", "As 4.007 2.004 12.035", "As 0.000 6.011 12.035", "As 4.007 6.011 12.035", "As 0.000 2.004 12.034", "Ga -0.001 0.000 13.451", "Ga 4.007 4.008 13.451", "Ga 4.007 0.000 13.452", "Ga -0.001 4.007 13.451", "As 2.003 0.001 14.868", "As 6.010 4.008 14.868", "As 6.010 0.001 14.868", "As 2.003 4.008 14.868", "Ga 2.003 2.004 16.284", "Ga 6.010 6.012 16.285", "Ga 2.003 6.012 16.285", "Ga 6.010 2.005 16.284", "As 4.006 2.004 17.701", "As -0.001 6.012 17.701", "As 4.006 6.012 17.701", "As -0.001 2.005 17.701", "Ga -0.001 0.001 19.118", "Ga 4.006 4.008 19.118", "Ga 4.006 0.001 19.119", "Ga -0.001 4.008 19.118", "As 2.002 0.001 20.535", "As 6.009 4.008 20.535", "As 6.009 0.001 20.535", "As 2.002 4.008 20.535", "Ga 2.002 2.004 21.952", "Ga 6.009 6.011 21.952", "Ga 2.002 6.012 21.952", "Ga 6.010 2.004 21.952", "As 4.006 2.004 23.368", "As -0.002 6.011 23.368", "As 4.005 6.012 23.368", "As -0.002 2.005 23.368", "Ga -0.001 0.001 24.784", "Ga 4.006 4.008 24.784", "Ga 4.006 0.000 24.786", "Ga -0.001 4.008 24.786", "As 2.001 0.000 26.201", "As 6.008 4.007 26.201", "As 6.011 0.000 26.201", "As 2.004 4.007 26.201", "Ga 2.003 2.003 27.618", "Ga 6.010 6.011 27.618", "Ga 2.003 6.011 27.618", "Ga 6.010 2.003 27.618", "As 4.007 2.003 29.037", "As 0.000 6.011 29.037", "As 4.007 6.011 29.037", "As -0.001 2.003 29.037", "Al 0.000 0.000 30.454", "Al 4.008 4.007 30.453", "Ga 4.007 0.000 30.456", "Ga -0.001 4.007 30.456", "As 2.001 -0.001 31.872", "As 6.009 4.006 31.872", "As 6.013 -0.001 31.872", "As 2.006 4.006 31.872", "Ga 2.004 2.003 33.291", "Ga 6.011 6.010 33.291", "Ga 2.004 6.010 33.291", "Ga 6.011 2.003 33.291", "As 4.008 2.004 34.710", "As 0.000 6.012 34.710", "As 4.008 6.009 34.710", "As 0.000 2.002 34.710", "Al 0.000 0.000 36.127", "Al 4.007 4.007 36.127", "Ga 4.007 0.000 36.127", "Ga 0.000 4.007 36.127", "As 2.003 0.000 37.544", "As 6.010 4.007 37.545", "As 6.013 0.000 37.544", "As 2.006 4.007 37.544", "Ga 2.004 2.004 38.964", "Ga 6.011 6.011 38.964", "Ga 2.004 6.011 38.964", "Ga 6.011 2.003 38.964", "As 4.008 2.005 40.383", "As 0.000 6.013 40.383", "As 4.008 6.010 40.383", "As 0.000 2.002 40.383", "Al 0.000 0.000 41.800", "Al 4.007 4.008 41.800", "Ga 4.007 0.000 41.800", "Ga -0.001 4.007 41.800", "As 2.002 0.001 43.217", "As 6.009 4.008 43.217", "As 6.012 0.001 43.217", "As 2.005 4.008 43.217", "Ga 2.003 2.004 44.636", "Ga 6.010 6.011 44.637", "Ga 2.003 6.012 44.636", "Ga 6.010 2.004 44.636", "As 4.006 2.006 46.056", "As -0.001 6.013 46.056", "As 4.006 6.010 46.055", "As -0.001 2.003 46.055", "Al -0.001 0.000 47.473", "Al 4.006 4.008 47.473", "Ga 4.006 0.001 47.472", "Ga -0.001 4.008 47.472", "As 2.001 0.001 48.890", "As 6.008 4.008 48.890", "As 6.011 0.001 48.890", "As 2.003 4.008 48.890", "Ga 2.002 2.005 50.309", "Ga 6.010 6.012 50.309", "Ga 2.002 6.012 50.309", "Ga 6.010 2.004 50.309", "As 4.006 2.007 51.728", "As -0.001 6.014 51.728", "As 4.006 6.010 51.728", "As -0.001 2.002 51.728", "Al -0.001 0.001 53.147", "Al 4.006 4.008 53.147", "Ga 4.006 0.001 53.144", "Ga -0.001 4.008 53.144", "As 2.003 0.000 54.563", "As 6.010 4.008 54.563", "As 6.010 0.001 54.563", "As 2.003 4.007 54.563", "Ga 2.003 2.004 55.982", "Ga 6.010 6.011 55.982", "Ga 2.003 6.011 55.982", "Ga 6.011 2.004 55.982"], "doped": ["As 4.008 1.986 0.715", "As 0.000 5.993 0.715", "As 4.008 5.990 0.715", "As 0.000 1.982 0.715", "Ga 0.001 -0.020 2.132", "Ga 4.008 3.988 2.132", "Ga 4.008 -0.020 2.130", "Ga 0.001 3.988 2.130", "As 2.005 -0.020 3.547", "As 6.012 3.987 3.547", "As 6.011 -0.020 3.547", "As 2.004 3.987 3.547", "Ga 2.005 1.983 4.963", "Ga 6.012 5.991 4.963", "Ga 2.005 5.991 4.963", "Ga 6.012 1.983 4.963", "As 4.009 1.983 6.380", "As 0.001 5.990 6.380", "As 4.009 5.990 6.380", "As 0.001 1.983 6.380", "Ga 0.002 -0.021 7.796", "Ga 4.009 3.986 7.796", "Ga 4.009 -0.021 7.796", "Ga 0.002 3.986 7.796", "As 2.005 -0.021 9.213", "As 6.013 3.986 9.212", "As 6.013 -0.021 9.212", "As 2.005 3.986 9.213", "Ga 2.006 1.982 10.629", "Ga 6.013 5.990 10.628", "Ga 2.006 5.990 10.628", "Ga 6.013 1.982 10.629", "As 4.009 1.982 12.045", "As 0.002 5.989 12.044", "As 4.010 5.989 12.044", "As 0.002 1.982 12.045", "Ga 0.002 -0.022 13.461", "Ga 4.010 3.986 13.461", "Ga 4.010 -0.022 13.461", "Ga 0.002 3.986 13.461", "As 2.006 -0.023 14.876", "As 6.013 3.986 14.878", "As 6.013 -0.022 14.878", "As 2.006 3.987 14.876", "Ga 2.006 1.982 16.290", "Ga 6.013 5.989 16.295", "Ga 2.005 5.989 16.294", "Ga 6.013 1.982 16.293", "As 4.007 1.982 17.706", "As 0.002 5.990 17.710", "As 4.009 5.990 17.710", "As 0.004 1.982 17.706", "Ga 0.004 -0.019 19.125", "Ga 4.006 3.984 19.125", "Ga 4.006 -0.019 19.125", "Ga 0.004 3.984 19.125", "As 2.005 -0.019 20.543", "As 6.012 3.980 20.534", "As 6.013 -0.014 20.534", "As 2.005 3.985 20.543", "Ga 2.004 1.983 21.967", "Ga 6.011 5.990 21.936", "Ga 2.004 5.990 21.960", "Ga 6.011 1.983 21.964", "As 4.009 1.984 23.379", "As -0.012 5.990 23.355", "As 4.020 5.993 23.355", "As -0.001 1.984 23.379", "Ga -0.002 -0.033 24.788", "Ga 4.008 4.001 24.788", "Ga 4.007 -0.031 24.792", "Ga -0.001 3.999 24.792", "As 2.000 -0.026 26.186", "As 6.009 3.986 26.215", "As 6.011 -0.015 26.215", "As 2.006 3.996 26.186", "Mn 2.001 1.985 27.637", "Ga 6.009 5.993 27.632", "Ga 2.002 5.993 27.628", "Ga 6.009 1.985 27.653", "As 4.014 1.985 29.077", "As -0.002 5.994 29.055", "As 4.006 5.994 29.055", "As -0.012 1.989 29.078", "Al -0.013 -0.013 30.477", "Al 4.015 3.986 30.477", "Ga 4.018 -0.015 30.483", "Ga -0.017 3.988 30.484", "As 2.000 -0.018 31.890", "As 6.003 4.004 31.915", "As 6.013 -0.029 31.914", "As 2.002 3.992 31.890", "Ga 2.001 1.987 33.306", "Ga 6.008 5.995 33.336", "Ga 2.001 5.994 33.309", "Ga 6.008 1.987 33.312", "As 4.003 1.989 34.732", "As 0.004 5.996 34.741", "As 3.998 5.994 34.741", "As -0.001 1.986 34.732", "Al 0.000 -0.014 36.150", "Al 4.003 3.989 36.150", "Ga 4.003 -0.013 36.150", "Ga 0.000 3.989 36.150", "As 2.000 -0.014 37.570", "As 6.007 3.991 37.565", "As 6.010 -0.015 37.565", "As 2.003 3.990 37.569", "Ga 2.001 1.988 38.988", "Ga 6.009 5.995 38.983", "Ga 2.001 5.995 38.985", "Ga 6.009 1.988 38.984", "As 4.006 1.989 40.405", "As -0.003 5.997 40.403", "As 4.006 5.993 40.403", "As -0.003 1.986 40.405", "Al -0.002 -0.017 41.820", "Al 4.006 3.992 41.820", "Ga 4.006 -0.017 41.819", "Ga -0.003 3.992 41.819", "As 2.000 -0.017 43.236", "As 6.007 3.991 43.237", "As 6.010 -0.017 43.237", "As 2.003 3.991 43.236", "Ga 2.002 1.987 44.654", "Ga 6.009 5.995 44.655", "Ga 2.002 5.995 44.655", "Ga 6.009 1.987 44.655", "As 4.005 1.988 46.074", "As -0.002 5.996 46.074", "As 4.005 5.992 46.074", "As -0.002 1.985 46.074", "Al -0.001 -0.017 47.490", "Al 4.006 3.990 47.490", "Ga 4.006 -0.017 47.490", "Ga -0.001 3.990 47.489", "As 2.001 -0.017 48.907", "As 6.008 3.990 48.907", "As 6.011 -0.017 48.907", "As 2.004 3.990 48.907", "Ga 2.003 1.986 50.325", "Ga 6.010 5.993 50.325", "Ga 2.003 5.994 50.325", "Ga 6.010 1.986 50.325", "As 4.007 1.988 51.744", "As -0.001 5.995 51.744", "As 4.007 5.991 51.744", "As -0.001 1.983 51.745", "Al 0.000 -0.018 53.162", "Al 4.007 3.989 53.162", "Ga 4.007 -0.018 53.159", "Ga 0.000 3.989 53.159", "As 2.003 -0.019 54.578", "As 6.011 3.988 54.578", "As 6.011 -0.019 54.578", "As 2.003 3.988 54.578", "Ga 2.004 1.985 55.997", "Ga 6.011 5.992 55.997", "Ga 2.004 5.992 55.997", "Ga 6.011 1.985 55.997"]}, "run_times": ["r²SCAN relaxation in our DFT code (160 atoms): 256 s on 16 vCPUs (AMD EPYC).", "search of the dopant's sites with the learned potential PET-MAD (160 atoms): 267 s on 16 vCPUs (AMD EPYC).", "r²SCAN relaxation in our DFT code, 20 runs (160 atoms): 453 to 790 s each on 32 vCPUs (AMD EPYC).", "r²SCAN single point in our DFT code, 12 runs (2 to 160 atoms): 5 to 248 s each on 16 vCPUs (AMD EPYC).", "r²SCAN single point in our DFT code, 8 runs (160 atoms): 489 to 706 s each on 60 vCPUs (AMD EPYC, Intel Xeon).", "r²SCAN single point in our DFT code (160 atoms): 409 s on 32 vCPUs (AMD EPYC).", "HSE06 single point in our DFT code, 2 runs (160 atoms): 171 to 220 s each on 32 vCPUs (AMD EPYC).", "HSE06 single point in our DFT code, 8 runs (160 atoms): 281 to 928 s each on 60 vCPUs (Intel Xeon).", "run in our DFT code that needed a larger machine (160 atoms): 861 s on 60 vCPUs (Intel Xeon).", "r²SCAN band edges of a bulk crystal in our DFT code, 4 runs (2 to 8 atoms): 2 to 15 s each on 16 vCPUs (AMD EPYC).", "HSE06 band edges of a bulk crystal in our DFT code, 2 runs (2 to 8 atoms): 8 to 34 s each on 16 vCPUs (AMD EPYC)."]}